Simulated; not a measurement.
{"formula": "Rb3V5O14", "space_group": "P31m", "property": "large polarons", "method": {"name": "r²SCAN, by Fröhlich's model and Feynman's solution of it, from the band masses, the Born charges and the vibrations at Γ", "program": "dft", "known_error": "In our tests on six simple semiconductors and halides, the electrons' coupling lay within 20% of the value that follows from measurements in five (listed by Devreese, arXiv:cond-mat/0004497) and was half of it in CuCl (whose measured phonon we took from memory), and holes, edges of d or f bands and compounds of Pb, Bi or Po weren't tested."}, "notes": ["Masses are in electron masses, at the polar phonons' energy from each band edge, and α is the Fröhlich coupling. The model leaves out short-range forces, which can trap a carrier whatever its α.", "The remaining notes are on the crystal's structure and ground state.", "In our tests on thirteen oxides of pentavalent V, the gap in r²SCAN was from 13% narrower than the measured one to 30% wider, and more often wider."], "values": {"electron_frohlich_coupling": 5.07, "electron_polaron_binding_meV": 316, "electron_polaron_mass_m_e": null, "hole_frohlich_coupling": 5.97, "hole_polaron_binding_meV": null, "hole_polaron_mass_m_e": null, "mean_longitudinal_polar_phonon_meV": 64}, "structure": {"cell": {"a": 8.657, "c": 5.373}, "sites": [["Rb", "3c", 0.3855, 0, 0], ["V", "2b", "1/3", "2/3", 0.4774], ["V", "3c", 0.7701, 0, 0.4939], ["O", "2b", "1/3", "2/3", 0.7801], ["O", "3c", 0.1676, 0, 0.4336], ["O", "3c", 0.7461, 0, 0.789], ["O", "6d", 0.1688, 0.7081, 0.3667]], "relaxed_in": "r²SCAN", "starting_structure": "a measured one from the Crystallography Open Database"}, "ground_state": {"method": "r²SCAN", "program": "dft", "energy_above_hull_meV_per_atom": 0, "magnetic_order": "none"}, "notes_on_the_results": {"notes": ["ε∞ is 4.03 and ε₀ is 17.4, and 1/ε∞ − 1/ε₀, as a mean over directions, is 0.187. The longitudinal polar modes that screen most lie between 28 and 113 meV. One mean stands for them only roughly.", "Electrons, at Γ: the conductivity mass is 2.2, and α uses ⟨√m⟩² = 2.7, over 2 bands. Summed over the polar modes, α is 5.07, and with a mean phonon of 58 meV the length √(ħ/2mω) is 5.0 Å. The polaron is bound by 316 meV, and its mass is 15. With the band's anisotropy, the coupling adds to the polaron's mass, to first order, as α = 6.56 would in a round band. The bands' mixing, which is left out, would make the polaron heavier. By direction and band, the masses run from about 1.3 to 44 or more, so one mass stands for them only roughly. The polaron's mass counts as no value, since at so strong a coupling it rises steeply with any error in α, and the carrier may trap itself. Many carriers would lie further from the edge than the band was followed, so the conductivity mass and the polaron's mass are rough.", "Holes, at L: the conductivity mass is 4.0, and α uses ⟨√m⟩² = 3.8. Summed over the polar modes, α is 5.97, and with a mean phonon of 59 meV the length √(ħ/2mω) is 4.1 Å. The polaron is bound by 393 meV, and its mass is 41. With the band's anisotropy, the coupling adds to the polaron's mass, to first order, as α = 7.41 would in a round band. By direction and band, the masses run from about 1.6 to 38 or more, so one mass stands for them only roughly. The polaron's binding and mass count as no value, since so strongly coupled a carrier may well trap itself and hop, which a large polaron's model doesn't describe. Many carriers would lie further from the edge than the band was followed, so the conductivity mass and the polaron's mass are rough. Another valley at Γ, 0.05 eV further from the gap, is left out.", "Each band within 0.12 eV of an edge is calculated out to 0.4 Å⁻¹ from it, and interpolated smoothly between the calculated directions. The conductivity mass is from the carriers' mean squared speed in those bands, by Boltzmann's weights. Their kT is set to two fifths of the phonons' energy, so that a parabolic band's current would be carried at that energy.", "For the coupling and the range of masses, a band is taken as a parabola in each direction, which understates α and the polaron's mass where it flattens further out. Where it doesn't reach the phonons' energy, the parabola is fitted where it comes nearest to that, and is rough. In the coupling, a split-off band counts by its Boltzmann factor at 300 K, or is left out if it's over 0.04 eV away and flat in some direction. A polaron's mass is the conductivity mass times the factor that Feynman's whole solution gives for the ellipsoid that best fits its band."]}, "run_times": {"this_property": ["r²SCAN DFPT Γ-point phonons, permittivity and Born charges with their ground state (22 atoms, 80 k-points, further k-points of its own for the field's response): 66 s on 16 vCPUs (AMD EPYC).", "r²SCAN single point with band energies, 2 runs (22 atoms, 45 k-points): 25 s (bands at 56 k-points) and 41 s (bands at 98 k-points) on 16 vCPUs (Intel Xeon).", "r²SCAN single point with band energies, 2 runs (22 atoms, 45 k-points, bands at 3 k-points): 16 to 26 s each on 4 vCPUs.", "Together these used 38 vCPU-minutes."]}}